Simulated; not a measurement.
{"formula": "Zn4B6O12S", "space_group": "I-43m", "property": "core-level binding energy in X-ray photoemission", "of": {"line": "B 1s"}, "method": {"name": "HSE06 without the valence electrons' spin–orbit coupling, with a core electron taken out of one atom in a supercell of 92 atoms, and the valence electrons relaxed (ΔSCF)", "program": "dft", "known_error": "In our tests without moments, this calculation in HSE06 missed 25 measured lines of B to Ti by 0.45 eV on average, mostly on the low side."}, "notes": ["The hole leaves the supercell charged. The DFT code adds 0.66 eV for its periodic images, with the electrons' permittivity of 3.3 that it gives in r²SCAN.", "Counted from the valence band's top, an energy tells as much of that top as of the atom's charge, and a spectrum that is counted from the Fermi level would lie higher.", "The energies are the calculation's own, with no measured line to set their scale. In the supercell, the DFT code's search for a lower state of the electrons was off. Satellites, vibrations and surfaces are left out.", "The remaining notes are on the crystal's structure and ground state.", "The gap in r²SCAN is typically 20 to 30% too narrow, by our tests."], "values": {"binding_energy_from_the_valence_band_top_eV": 188.82, "counted_from": "the valence band's top"}, "structure": {"cell": {"a": 7.622}, "sites": [["Zn", "8c", 0.1711, 0.1711, 0.1711], ["B", "12d", 0.25, 0.5, 0], ["O", "24g", 0.1429, 0.1429, 0.425], ["S", "2a", 0, 0, 0]], "relaxed_in": "r²SCAN", "starting_structure": "a measured one from the Crystallography Open Database"}, "ground_state": {"method": "r²SCAN", "program": "dft", "energy_above_hull_meV_per_atom": 0, "magnetic_order": "none"}, "notes_on_the_results": {"notes": ["The same calculation in plain r²SCAN gives 190.04 eV. Part of that difference is the core's own, and alike in all of the element's crystals."]}, "run_times": {"this_property": ["HSE06 single point (23 atoms, 32 k-points): 21 s on 16 vCPUs (AMD EPYC).", "r²SCAN DFPT permittivity and Born charges with their ground state (23 atoms, 4×4×4 k-mesh): 33 s on 16 vCPUs (Intel Xeon).", "pydefect, image-charge correction: 2 s on 4 vCPUs (AMD EPYC).", "HSE06 ΔSCF core-level binding energy from a ground state and a spin-polarised core-hole run (92 atoms, 2×2×2 k-mesh): 8.2 min on 32 vCPUs (AMD EPYC).", "r²SCAN single point (23 atoms, 32 k-points): 7 s on 4 vCPUs (Intel Xeon).", "r²SCAN ΔSCF core-level binding energy from a ground state and a spin-polarised core-hole run (92 atoms, 2×2×2 k-mesh): 90 s on 16 vCPUs (Intel Xeon).", "Together these used 5.0 vCPU-hours."]}}